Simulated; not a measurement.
{"formula": "Ag4Sn3Se8", "space_group": "R-3m", "property": "lattice thermal conductivity", "of": {"temperature_K": 600}, "method": {"name": "the phonons' Boltzmann equation with three-phonon, four-phonon and isotope scattering but none by electrons, and wave-like tunnelling between branches, on forces from r²SCAN+rVV10", "program": "The DFT code, phono3py 4.13 and FourPhonon 1.3, with our own scripts for the force constants", "known_error": "In our tests near 300 K, some in PBEsol, crystals that were too anharmonic for this method or had imaginary modes came out at 0.3 to 4 times the measured value."}, "notes": ["The crystal is taken as perfectly ordered, and any mixing of its elements on one kind of site, as in a solid solution, would usually lower the conductivity, and greatly if their masses differ widely.", "An element's sites are numbered in the order in which the structure lists them.", "The supercells' electrons are smeared by 0.2 eV, which weakens any anomaly that comes from the Fermi surface.", "Wavevectors q are in the reciprocal axes of the conventional cell.", "The values leave out spin–orbit coupling.", "The remaining notes are on the crystal's structure and ground state.", "r²SCAN+rVV10 puts Cu's and Ag's filled d levels too high, so such a compound's gap is typically 0.6 to 1.1 eV too narrow, and can close."], "caution": "Some of these results are doubtful; see the notes after them.", "values": {"conductivity_W_per_m_K": null}, "structure": {"cell": {"a": 7.9, "c": 20.408}, "sites": [["Ag", "3a", 0, 0, 0], ["Ag", "3b", 0, 0, 0.5], ["Ag", "6c", 0, 0, 0.3665], ["Sn", "9d", 0.5, 0, 0.5], ["Se", "6c", 0, 0, 0.2424], ["Se", "18h", 0.1559, 0.8441, 0.0886]], "relaxed_in": "r²SCAN+rVV10", "starting_structure": "a calculated one from the Alexandria database"}, "ground_state": {"method": "r²SCAN+rVV10", "program": "dft", "energy_above_hull_meV_per_atom": 27, "magnetic_order": "none"}, "notes_on_the_results": {"notes": ["The conductivity isn't settled, since in displacements as large as thermal motion's at 600 K the cubic forces are 32.8% of the harmonic ones, and we trust force constants of the lattice at rest only up to 30%. The fitted force constants give no imaginary phonon.", "Its phonons' widths are on average 23.7% of their frequencies, counting none as over 100%, where we trust this perturbation theory only up to 8%. The solution itself came to 0.40 W/(m K), as a mean over directions. That and the figures below may be far off, and count as no values. In our tests, crystals that were too anharmonic mostly came out at 0.4 to 0.9 times their measured conductivities, but CuI at 4 times. The force constants were fitted to the forces in 84 randomly displaced supercells, without the long-range forces of Born charges, which need a gap.", "By direction, the solution came to 0.39 W/(m K) in the plane of a and b, and 0.42 along c.", "In r²SCAN+rVV10 the crystal has no gap, or one of under 0.1 eV. Heat that electrons carry, which is most of a good metal's, is left out, and so is their scattering of phonons. In our test, InAs, InSb and black phosphorus, whose calculated gaps are under 0.1 eV, came within 13% of their measured conductivities. Cu, TiC and θ-TaN came within 15% of the lattice's part in published calculations that have that scattering, but W was 4 times as high. Al was about 2 to 3.5 times as high as published even without it. TiN, HfN, TaC and NbC, which were checked for their high values, were 4 to 9 times as high as published lattice parts.", "The heat capacity is 1.68 MJ/(m³ K). In displacements as large as classical thermal motion's, the cubic forces are 33% of the harmonic ones. The strongest bonds set that figure, which says little of a loosely held atom. Over all the modes, most of which carry little heat, the phonons' widths are on average 23.7% of their frequencies. Four-phonon collisions make 30% of the scattering of those that carry the heat.", "Half of the heat is carried by phonons below 30 cm⁻¹, and nine tenths below 138, in a spectrum that reaches 234. Half is carried by free paths of over 1.5 nm, in modes that hold 1.0% of the heat capacity. Half is carried by phonons that are faster than 1.4 km/s, and half by those that live longer than 0.87 ps. These medians follow whichever modes still carry the heat, so more scattering can raise them.", "By frequency, in steps of 20 cm⁻¹ from zero, the shares of the heat are 22, 34, 12, 9, 7, 3, 4, 3 and 2%, with 4% above 180. By branch, counted from the lowest at each wavevector, the first 6 carry 14, 25, 15, 2, 2 and 1%, and the other 39 together 41%.", "These are the 8 modes with the largest shares of the heat on this mesh of 441 wavevectors, each with its number of equivalent wavevectors, its frequency, speed and lifetime, and their joint share: branch 3 at q = (0, 0, 1/3), ×2, 23 cm⁻¹, 4.1 km/s, 5.5 ps, 6.4%; branch 2 at q = (1/7, 0, 1/3), ×6, 18 cm⁻¹, 2.4 km/s, 4.4 ps, 5.1%; branch 1 at q = (1/7, 0, 0), ×6, 7 cm⁻¹, 1.3 km/s, 7.9 ps, 3.4%; branch 3 at q = (1/7, 0, 0), ×6, 25 cm⁻¹, 3.2 km/s, 1.2 ps, 3.2%; branch 3 at q = (0, 1/7, 1/3), ×6, 28 cm⁻¹, 3.1 km/s, 1.5 ps, 2.9%; branch 2 at q = (1/7, 0, 0), ×6, 11 cm⁻¹, 1.5 km/s, 4.5 ps, 2.7%; branch 2 at q = (0, 1/7, 1/3), ×6, 19 cm⁻¹, 1.9 km/s, 3.1 ps, 2.3%; branch 7 at q = (0, 1/7, 2/3), ×6, 46 cm⁻¹, 3.1 km/s, 0.95 ps, 1.5%. The modes nearest Γ also stand for the longer waves that the mesh misses, so their shares, and those of the lowest frequencies, depend on the mesh. The four-phonon rates are sampled at random, so the lifetime and share of a mode that is scattered mostly that way can be far off.", "It would be 14% higher without four-phonon scattering, the same with one isotope of each element, and the same by relaxation times, which treat every collision as resisting the flow. Tunnelling between modes gives 71% of it, or 0.28 W/(m K), which is left out of the shares of the heat above. Our own correction for the longest sound waves, which phono3py's mesh samples poorly, gives 4% of the conductivity. In grains of 100 nm, whose walls scatter every phonon, it is 0.39 W/(m K), or 98% as much. That includes 0.28 W/(m K) of tunnelling, which was calculated again with the walls' scattering added to the modes' widths. Of the heat in those grains, tunnelling aside, half is carried below 32 cm⁻¹ and nine tenths below 140, and the lowest three branches carry 52%. With tunnelling, the conductivity within such a grain is 0.38 W/(m K) along a, 0.38 along b and 0.41 along c. Tunnelling isn't calculated again for the mean values without four-phonon scattering and with one isotope of each element, but is held at 0.28 W/(m K).", "By the fitted force constants, the lowest optical mode at Γ is 37 cm⁻¹, moving the atoms mostly perpendicular to c, with 67% of its kinetic energy on Ag (67% on Ag3) and 33% on Se (33% on Se2); and the lowest mode of the waves that double the cell, at q = (0, 0, 3/2), is 14 cm⁻¹, moving the atoms mostly perpendicular to c, with 42% of its kinetic energy on Se (30% on Se2 and 13% on Se1), 31% on Sn and 27% on Ag (23% on Ag3). Under 40 cm⁻¹ the fit can be off by tens of cm⁻¹, and can hide a weak instability. A mode can be low because its atoms are heavy, so these shares needn't show which atom is held most loosely.", "At 600 K its phonons are strongly damped. Heat then also shifts their frequencies, which is left out, and can change the value by a third or more.", "A separate calculation of its harmonic spectrum, by frozen waves, found no imaginary mode at its own wavevectors."]}, "run_times": {"this_property": ["Drawing of randomly displaced supercells: 1 s on 4 vCPUs (Intel Xeon).", "r²SCAN+rVV10 single point, 88 runs: from 20 s (60 atoms, 12 k-points) to 3.2 min (75 atoms, 18 k-points) on 16 vCPUs, summing to 2.0 h.", "phono3py and FourPhonon, phonon Boltzmann transport with three-phonon scattering and randomly sampled four-phonon processes, after a fit of force constants to given forces (15 atoms, 441 three-phonon q-points): 2.8 min on 16 vCPUs (AMD EPYC).", "Together these used 33 vCPU-hours."]}}